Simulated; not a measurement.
{"formula": "Rb3CoO2", "space_group": "Pnma", "property": "lattice thermal conductivity", "of": {"temperature_K": 600}, "method": {"name": "the phonons' Boltzmann equation with three-phonon, four-phonon and isotope scattering but none by spins, and wave-like tunnelling between branches, on forces from r²SCAN", "program": "The DFT code, phono3py 4.13 and FourPhonon 1.3, with our own scripts for the force constants", "known_error": "In our tests near 300 K, some in PBEsol, crystals that were too anharmonic for this method or had imaginary modes came out at 0.3 to 4 times the measured value."}, "notes": ["The forces are those of the antiferromagnetic state that was calculated, at 0 K. Heat that the spins carry is left out, and so is their scattering of phonons. That scattering would lower the lattice's part, above all where the spins are disordered. In our test at 300 K, MnF₂, MnO and MnTe, and NiO and Fe₂O₃ with a U, came out at 0.7 to 1.4 times their measured conductivities, but Cr₂O₃ at 3.4 times.", "An element's sites are numbered in the order in which the structure lists them.", "Wavevectors q are in the reciprocal axes of the conventional cell.", "The remaining notes are on the crystal's structure and ground state.", "r²SCAN can choose the wrong magnetic order, or give one to a crystal that really has none."], "caution": "Some of these results are doubtful; see the notes after them.", "values": {"conductivity_W_per_m_K": null}, "structure": {"cell": {"a": 12.318, "b": 7.671, "c": 6.193}, "sites": [["Rb", "4c", 0.1022, 0.25, 0.2227], ["Rb", "8d", 0.1367, 0.0007, 0.6848], ["Co", "4c", 0.3808, 0.25, 0.6952], ["O", "4c", 0.2851, 0.25, 0.4862], ["O", "4c", 0.4703, 0.25, 0.9139]], "relaxed_in": "r²SCAN", "starting_structure": "a measured one from the Crystallography Open Database"}, "ground_state": {"method": "r²SCAN", "program": "dft", "energy_above_hull_meV_per_atom": 0, "magnetic_order": "antiferromagnetic"}, "notes_on_the_results": {"notes": ["Those differ slightly, which adds to the error of any difference between the runs, and can by itself fail a check.", "The conductivity isn't settled, since in displacements as large as thermal motion's at 600 K the cubic forces are 38.4% of the harmonic ones, and we trust force constants of the lattice at rest only up to 30%. The fitted force constants give no imaginary phonon.", "Its phonons' widths are on average 25.1% of their frequencies, counting none as over 100%, where we trust this perturbation theory only up to 8%. Without four-phonon scattering, whose calculated rates are unsure once they are so high, the mean width would be 15.5%. The solution itself came to 0.45 W/(m K), as a mean over directions. That and the figures below may be far off, and count as no values. In our tests, crystals that were too anharmonic mostly came out at 0.4 to 0.9 times their measured conductivities, but CuI at 4 times. The force constants were fitted to the forces in 58 randomly displaced supercells, with Born charges found by perturbation theory with PBEsol+U, on the crystal as relaxed in that, with a U of 3.32 eV on Co.", "By direction, the solution came to 0.49 W/(m K) along a, 0.40 along b and 0.45 along c.", "The heat capacity is 1.65 MJ/(m³ K). In displacements as large as classical thermal motion's, the cubic forces are 38% of the harmonic ones. The strongest bonds set that figure, which says little of a loosely held atom. Over all the modes, most of which carry little heat, the phonons' widths are on average 25.1% of their frequencies, and would be 15.5% without four-phonon scattering. Four-phonon collisions make 30% of the scattering of those that carry the heat.", "Half of the heat is carried by phonons below 24 cm⁻¹, and nine tenths below 91, in a spectrum that reaches 749 and whose widest gap runs from 253 to 625. Half is carried by free paths of over 3.4 nm, in modes that hold 0.90% of the heat capacity. Half is carried by phonons that are faster than 1.3 km/s, and half by those that live longer than 2.2 ps. These medians follow whichever modes still carry the heat, so more scattering can raise them.", "By frequency, in steps of 20 cm⁻¹ from zero, the shares of the heat are 38, 33, 11, 5, 4, 2 and 2%, with 5% above 140. By branch, counted from the lowest at each wavevector, the first 6 carry 25, 18, 15, 3, 6 and 4%, and the other 66 together 29%.", "These are the 8 modes with the largest shares of the heat on this mesh of 315 wavevectors, each with its number of equivalent wavevectors, its frequency, speed and lifetime, and their joint share: branch 3 at q = (1/5, 0, 0), ×2, 17 cm⁻¹, 2.9 km/s, 9.6 ps, 3.6%; branch 1 at q = (1/5, 1/7, 0), ×4, 12 cm⁻¹, 1.3 km/s, 18 ps, 2.7%; branch 1 at q = (1/5, 1/7, 1/9), ×8, 14 cm⁻¹, 1.4 km/s, 9.5 ps, 2.6%; branch 3 at q = (1/5, 0, 1/9), ×4, 23 cm⁻¹, 2.6 km/s, 4.4 ps, 2.6%; branch 3 at q = (0, 0, 1/9), ×2, 18 cm⁻¹, 2.9 km/s, 5.9 ps, 2.5%; branch 1 at q = (0, 1/7, 1/9), ×4, 12 cm⁻¹, 1.3 km/s, 15 ps, 2.3%; branch 1 at q = (1/5, 0, 1/9), ×4, 12 cm⁻¹, 1.4 km/s, 13 ps, 2.2%; branch 2 at q = (1/5, 1/7, 1/9), ×8, 16 cm⁻¹, 1.5 km/s, 6.2 ps, 2.2%. The modes nearest Γ also stand for the longer waves that the mesh misses, so their shares, and those of the lowest frequencies, depend on the mesh. The four-phonon rates are sampled at random, so the lifetime and share of a mode that is scattered mostly that way can be far off.", "It would be 22% higher without four-phonon scattering, the same with one isotope of each element, and the same by relaxation times, which treat every collision as resisting the flow. Tunnelling between modes gives 62% of it, or 0.28 W/(m K), which is left out of the shares of the heat above. Our own correction for the longest sound waves, which phono3py's mesh samples poorly, gives 5% of the conductivity. In grains of 100 nm, whose walls scatter every phonon, it is 0.44 W/(m K), or 98% as much. That includes 0.28 W/(m K) of tunnelling, which was calculated again with the walls' scattering added to the modes' widths. Of the heat in those grains, tunnelling aside, half is carried below 26 cm⁻¹ and nine tenths below 95, and the lowest three branches carry 54%. With tunnelling, the conductivity within such a grain is 0.48 W/(m K) along a, 0.39 along b and 0.44 along c. Tunnelling isn't calculated again for the mean values without four-phonon scattering and with one isotope of each element, but is held at 0.28 W/(m K).", "By the fitted force constants, the lowest optical mode at Γ is 29 cm⁻¹, with 97% of its kinetic energy on Rb (75% on Rb1 and 23% on Rb2); and the lowest mode of the waves that double the cell, at q = (0, 0, 1/2), is 15 cm⁻¹, with 94% of its kinetic energy on Rb (61% on Rb1 and 33% on Rb2). Under 40 cm⁻¹ the fit can be off by tens of cm⁻¹, and can hide a weak instability. A mode can be low because its atoms are heavy, so these shares needn't show which atom is held most loosely.", "At 600 K its phonons are strongly damped. Heat then also shifts their frequencies, which is left out, and can change the value by a third or more.", "A separate calculation of its harmonic spectrum, by frozen waves, found no imaginary mode at its own wavevectors.", "The remaining notes are on the crystal's structure and ground state.", "Without a U, the gap in r²SCAN of a compound with moments on an open d shell can be several times too narrow."]}, "run_times": {"this_property": ["Drawing of randomly displaced supercells: 2 s on 4 vCPUs (AMD EPYC).", "r²SCAN single point, 61 runs (spin-polarised): from 2.4 min (72 atoms, 2×2×2 k-mesh) to 16 min (120 atoms, 4 k-points) on 16 vCPUs (AMD EPYC), summing to 7.3 h.", "r²SCAN single point (72 atoms, 6 k-points, spin-polarised): 1.7 h on 16 vCPUs (AMD EPYC).", "PBEsol+U single point, 4 runs (24 atoms, spin-polarised): from 20 s (12 k-points, light settings) to 36 s (18 k-points) on 4 vCPUs (AMD EPYC), summing to 1.9 min.", "PBEsol+U single point (24 atoms, 90 k-points, spin-polarised): 36 s on 16 vCPUs (AMD EPYC).", "PBEsol+U search for the lowest filling of the orbitals, 2 runs (24 atoms, 4 k-points, spin-polarised, light settings): 20 to 50 s each on 4 vCPUs (AMD EPYC).", "PBEsol+U relaxation (24 atoms, 18 k-points, spin-polarised, 5 steps): 18 s on 16 vCPUs (AMD EPYC).", "PBEsol+U single point with band energies, 3 runs (24 atoms, 90 k-points, spin-polarised): from 43 s (bands at 13 k-points) to 58 s (bands at 60 k-points) on 16 vCPUs (AMD EPYC), summing to 2.6 min.", "PBEsol+U DFPT permittivity and Born charges with their ground state (24 atoms, 36 k-points, 144-point k-mesh for the field's response in a reduced basis, spin-polarised): 6.8 min on 16 vCPUs (AMD EPYC).", "phono3py and FourPhonon, phonon Boltzmann transport with three-phonon scattering and randomly sampled four-phonon processes, after a fit of force constants to given forces (24 atoms, 315 three-phonon q-points): 4.6 min on 16 vCPUs (Intel Xeon).", "Together these used 149 vCPU-hours."]}}